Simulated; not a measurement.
{"formula": "AuSn4Sb2", "space_group": "C2/m", "property": "Bader charges", "method": {"name": "r²SCAN+rVV10, with Bader's analysis of the density", "program": "our DFT code", "known_error": "In our tests on over 100 crystals, our DFT code's and VASP's mean charges of an element differed by 0.01 e in the median, and by about 0.3 e at most, in perchlorates, where our DFT code's match a calculation with all the electrons."}, "notes": ["Sites are numbered by element in the order of the structure's list, and are given only where an element's atoms differ by 0.05 e or more.", "A Bader charge is not an oxidation state: in a salt it's usually smaller, and in an alloy it also counts how the atoms share the space.", "Our own script averages the atoms' charges, and gives any maximum of the density on a bond between two like atoms of a non-metal or metalloid to those atoms.", "Electrons between the atoms, as in an electride, count as an atom's unless the density has a maximum there.", "The values leave out spin–orbit coupling."], "structure": {"cell": {"a": 12.803, "b": 4.219, "c": 7.89, "beta": 109.79}, "sites": [["Au", "2a", 0, 0, 0], ["Sn", "4i", 0.1255, 0, 0.3468], ["Sn", "4i", 0.3513, 0, 0.0248], ["Sb", "4i", 0.3622, 0, 0.4026]], "relaxed_in": "r²SCAN+rVV10", "starting_structure": "a calculated one from the Alexandria database"}, "values": {"mean_charges_e": {"Au": -0.89, "Sn": 0.41, "Sb": -0.37}, "charges_of_unlike_sites_e": {"Sn1": 0.45, "Sn2": 0.37}, "mean_basin_volumes_Å3": {"Au": 27.1, "Sn": 26.8, "Sb": 33.0}}, "ground_state": {"method": "r²SCAN+rVV10", "program": "our DFT code", "energy_above_hull_meV_per_atom": 98, "magnetic_order": "none"}, "run_times": {"this_property": ["Our DFT code, r²SCAN+rVV10 single point with Bader charges (7 atoms, 525 k-points): 15 s on 16 vCPUs (AMD EPYC)."]}}